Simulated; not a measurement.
{"step": "Ni(CH3CH(CH2)CH3)Cl* → NiCl* + CH3CH(CH2)CH3*", "abbreviations": {"CH3CH(CH2)CH3": "isobutyl, C4H9"}, "face": "Ni₂Al₃(10-11)", "about": "Part of a network of reactions for the thermal atomic layer deposition of Ni2Al3 on itself. The slab was cut from the crystal at rev-vdW-DF2's lattice (a = 4.023, c = 4.895 Å), and is 8.5 Å thick, with its lowest 56% of atoms held and Al outermost. In rev-vdW-DF2 it had the lowest surface energy of 27 endings of 9 low-index faces that aren't polar, each in its smallest cell, at chemical potentials midway between those of the film's equilibria with its two neighbouring solids. In rev-vdW-DF2's tests of this slab with Cl, CO and an adatom, a finer k-mesh than the energies' moved an energy of adsorption by up to 0.01 eV (0.9%), a wider cell (where the site was the same) by 0.01 eV (0.9%), and more held layers by 0.04 eV (2.9%), where the percentages are of those energies' mean size.", "method": "Plane-wave PAW DFT in our DFT code. rev-vdW-DF2 made the structures and vibrations, from starts that learned potentials proposed, and r²SCAN+rVV10, optB88-vdW and RPBE are single points on those structures. optB88-vdW is close kin to rev-vdW-DF2, so their agreement shows little, and RPBE has no dispersion, so it binds large fragments too weakly. A star marks what is adsorbed. Each fragment is alone in its cell on a clean face, where a film that grows is crowded and rough. Energies are electronic, with no zero-point energy unless they say so. The slab is Al60Ni30, with its lowest 50 atoms held, in a cell of 1.21 nm² by 27.5 Å, with a dipole correction. Its k-mesh is 2×2 shifted for structures and 3×3 for energies, which are extrapolated from a Gaussian smearing of 0.2 eV. Each energy had a search for lower electronic states. rev-vdW-DF2's also tested for a magnet, and the other methods have spin only where it found one. Wavenumbers are with the slab held still, so by the reduced mass the stretch of a bond to one of its atoms is too low, by up to about half where that atom is much the lighter. Reactants and products are each at their lowest found, and apart, from runs that aren't among those timed here. Atoms count as bonded within 1.22 times the sum of their covalent radii plus 0.1 Å, and hollows of different stacking aren't told apart.", "search": "The learned potential PET-MAD began 18 scans and 40 guesses with the bonds half made, and refined the lowest, which it also tried at 24 other places. Another learned potential climbed from 32 copies of the lowest tops. DFT tried 3 of the lowest paths, and a lower one may exist. Moves between sites and conformers are taken to be faster than the step. One calculator jumped between all these structures, which is the likely cause of any warning on its trajectory's energy.", "known_errors": ["Against 15 barriers of small molecules on Ru, Rh, Ir and NiAl, derived from measurements (three are those of functionals that match molecular beams, one of them RPBE), the mean absolute error was 0.41 eV (46% of the mean size) in rev-vdW-DF2, 0.50 (55%) in r²SCAN+rVV10, 0.35 (39%) in optB88-vdW and 0.16 (18%) in RPBE. On average rev-vdW-DF2 put the 7 from the gas 0.56 eV (77%) too low, the 5 splittings on the surface 0.29 eV (31%) too low and the 3 recombinations 0.28 eV (22%) too high. In rev-vdW-DF2, 29 differences between them of over 0.2 eV (0.87 on average) were 58% off, and 86% had the right sign. So rev-vdW-DF2 missed our pass mark (0.2 eV and 25%, with differences under 50% off and 85% right in sign). RPBE met it. Trends between faces are barely tested. No measured case had a halogen, a precursor or a large ligand, or was on Mo or a silicide.", "In all 26 whole reactions that were checked against tabulated enthalpies (of metal halides, carbonyls and RuO₄), all four methods put the way from the gaseous precursor to the film too far uphill, by a mean 1.6 to 1.9 eV a molecule (47% to 57% of the mean size). Their spread doesn't show this error, and how it's shared among the steps is unknown.", "A random 162 steps were searched again on PET-MAD alone, about three times as hard and from another seed. In rev-vdW-DF2 its top was over 0.1 eV lower (about 14% of a typical barrier) in 24, and that much higher in 11. Only 10 of the lower ones were converged saddles that lead to the products, and those were at most 0.5 eV lower.", "As a test of the program alone, VASP made r²SCAN+rVV10 single points on the same structures for 1099 steps of smaller fragments without spin. Its barriers differed from our DFT code's by a mean 0.004 eV (0.6% of their mean size), and by at most 0.03."], "outcome": "The top is a saddle that was converged on DFT's forces, with a negative curvature along its mode. DFT relaxations from its two sides gave the structures before and after it. Those could stop at 0.05 eV/Å, so either may be a shelf and no true minimum.", "top_above_the_reactants_eV": {"rev-vdW-DF2": 0.22, "r²SCAN+rVV10": 0.21, "optB88-vdW": 0.2, "RPBE": 0.17, "range": "0.05 eV, 25% of their mean size (0.02 eV without RPBE)"}, "reaction_energy_eV": {"rev-vdW-DF2": -0.33, "r²SCAN+rVV10": -0.26, "optB88-vdW": -0.36, "RPBE": -0.43, "range": "0.17 eV, 49% of their mean size (0.10 eV without RPBE)", "signs": "agree"}, "rates": {"about": "By transition-state theory, at kT/h over the highest in free energy of the top and the two sides, with no tunnelling, diffusion or count of equivalent paths. Where two fragments meet, a constant is per site, and is to be multiplied by both coverages. The adsorbate's atoms vibrate harmonically on a rigid slab, with imaginary modes and those under 50 cm⁻¹ raised to that, which understates the entropy of what is loosely bound.", "°C": [200, 300, 400], "forward": {"rev-vdW-DF2_zero_point_change_to_the_top_eV": 0.0, "rev-vdW-DF2_prefactor_over_the_top_at_300_°C_per_s": "4.1e+12", "log10_rate_constant_per_s": {"rev-vdW-DF2": [10.2, 10.7, 11.0], "r²SCAN+rVV10": [10.3, 10.7, 11.0], "optB88-vdW": [10.4, 10.8, 11.1], "RPBE": [10.8, 11.1, 11.4], "range": [0.6, 0.4, 0.4], "range_without_RPBE": [0.2, 0.1, 0.1]}}, "backward": {"rev-vdW-DF2_zero_point_change_to_the_top_eV": -0.02, "rev-vdW-DF2_prefactor_over_the_top_at_300_°C_per_s": "4.1e+12", "log10_rate_constant_per_s": {"rev-vdW-DF2": [6.9, 7.9, 8.6], "r²SCAN+rVV10": [7.7, 8.6, 9.2], "optB88-vdW": [6.7, 7.8, 8.5], "RPBE": [6.4, 7.5, 8.3], "range": [1.3, 1.1, 0.9], "range_without_RPBE": [1.0, 0.8, 0.7]}}}, "in_rev-vdW-DF2": {"apart": {"Ni(CH3CH(CH2)CH3)Cl*": "Ni to 4 Al; C to 1 Al; Cl to 1 Al", "NiCl*": "Ni to 4 Al; Cl to 1 Al", "CH3CH(CH2)CH3*": "C to 1 Al"}, "along_the_path": {"before": {"eV_against_the_top_on_the_structures_mesh": -0.19, "parting_Ni1–C2_Å": 2.33, "bonded": "Ni to 4 Al; C to 1 Al; Cl to 1 Al"}, "top": {"eV_against_the_top_on_the_structures_mesh": 0.0, "parting_Ni1–C2_Å": 2.5, "bonded": "Ni to 4 Al; C to 1 Al; Cl to 1 Al"}, "after": {"eV_against_the_top_on_the_structures_mesh": -0.03, "parting_Ni1–C2_Å": 2.98, "bonded": "Ni to 4 Al; C to 1 Al; Cl to 1 Al"}}, "at_the_top": {"bonds_to_the_slab_Å": {"Ni1–Al(s)": [2.33, 2.34, 2.36, 2.39], "C2–Al(s)": [2.08], "Cl15–Al(s)": [2.35]}, "own_bonds_Å": {"C2–C5": 1.54, "C5–C7": 1.53, "C5–C11": 1.53, "Ni1–Cl15": 2.33}, "bader_charge_e": -2.84, "bader_charges_e": {"Ni1": -1.4, "C2": -0.64, "C5": 0.07, "C7": 0.03, "C11": 0.02, "Cl15": -0.74}, "work_function_eV": {"clean": 3.87, "with_it": 4.03}, "largest_move_of_a_slab_atom_Å": 0.56, "wavenumbers_cm-1": "59i 24 48 59 84 106 131 154 160 199 231 236 254 281 350 391 525 525 793 886 923 937 960 1034 1124 1148 1169 1262 1306 1334 1360 1385 1419 1428 1442 1447 2662 2864 2887 2889 2929 2956 2993 2998 3004", "structure_Å": "Ni1 0.00 0.00 1.43; C2 1.06 2.01 2.46; H3 1.47 3.02 2.69; H4 0.00 2.08 2.79; C5 1.80 0.96 3.31; H6 1.65 -0.06 2.86; C7 1.27 0.90 4.74; H8 1.79 0.13 5.34; H9 0.19 0.67 4.76; H10 1.42 1.87 5.24; C11 3.31 1.20 3.30; H12 3.71 1.21 2.27; H13 3.85 0.42 3.86; H14 3.54 2.18 3.75; Cl15 -1.22 -1.63 2.55; Al(s) 1.56 -0.85 -0.10; Al(s) -1.49 0.97 -0.11; Al(s) 1.11 1.85 0.39; Al(s) -1.03 -1.70 0.21"}}, "run_times": ["a search for a fragment's poses with the learned potential PET-MAD (105 atoms): 1,490 s on 16 vCPUs (Intel Xeon).", "a search for a step's saddles with the learned potential PET-MAD (105 atoms): 1,310 s on 16 vCPUs (AMD EPYC).", "rev-vdW-DF2 search for a saddle and its ends in our DFT code, with the learned potential PET-MAD choosing the steps (105 atoms): 851 s on 16 vCPUs (AMD EPYC).", "rev-vdW-DF2 relaxation of a slab in our DFT code (90 atoms): 31 s on 16 vCPUs (AMD EPYC).", "rev-vdW-DF2 single point on a slab in our DFT code, with a search for lower electronic states, 3 runs (90 to 105 atoms): 22 to 587 s each on 16 vCPUs (AMD EPYC, Intel Xeon).", "r²SCAN+rVV10 single point on a slab in our DFT code, with a search for lower electronic states, 2 runs (90 to 105 atoms): 122 to 209 s each on 16 vCPUs (AMD EPYC, Intel Xeon).", "optB88-vdW single point on a slab in our DFT code, with a search for lower electronic states, 2 runs (90 to 105 atoms): 61 to 123 s each on 16 vCPUs (AMD EPYC, Intel Xeon).", "RPBE single point on a slab in our DFT code, with a search for lower electronic states, 2 runs (90 to 105 atoms): 155 to 205 s each on 16 vCPUs (Intel Xeon).", "searches for saddles and their ends with a learned potential, and not DFT (105 atoms): 12 s on one shared H100.", "rev-vdW-DF2 force constants of an adsorbate by finite differences in our DFT code, 3 runs (105 atoms): 657 to 1,109 s each on 16 vCPUs (AMD EPYC, Intel Xeon)."]}